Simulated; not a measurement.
{"film": "amorphous In–Ga–Zn oxide (In:Ga:Zn = 2:2:1)", "defect": "one added H", "method": "Plane-wave PAW DFT in VASP 6.6.1, with the potentials In_d, Ga_d_GW, Zn, O and H, at 450 eV, in a periodic amorphous cell of about 72 metal atoms, made self-consistent at the one k-point (¼, ¼, ¼). Each run begins with a rough one in PBEsol, which in a charged cell gives a BRMIX warning, as it starts from neutral atoms. Every run is a single point at a structure that r²SCAN relaxed in our DFT code, in a cell that a learned potential had quenched. A defect's structure is a minimum from a search about one site. It needn't be the lowest there, nor its charge the stable one. The cell has one defect for about 100 O, and a uniform background cancels any charge. Its O are matched to the perfect film's by the least movement, which also names any vacant site, and a distance from the defect is from the nearest of that site and its H. r²SCAN and LAK are meta-GGAs, and HSE06 is a screened hybrid. A shift is a core electron's binding energy, as XPS sees it, less its element's mean in the perfect cell. An initial-state shift has no hole, and is that of the depth of r²SCAN's 1s level, for the metals too. A shift with the hole comes from the cost in total energy of taking an electron from one atom's O 1s, In 3d, Ga 2p or Zn 2p shell and out of the cell, while the valence electrons relax, without spin, and the atoms and the other core electrons are held. That cost less the 1s level's depth is set against its mean over eight O, or two atoms of that metal, drawn at random from the perfect cell, and the difference is added to the initial-state shift. A defect's cell is aligned with the perfect one on the levels of the half of the atoms that lie furthest from the defect. The atoms described are any hydroxyl's O, the nearest metal to any H on metal and, where electrons are trapped, the nearby metal or pair of metals whose spheres gain most s electrons in r²SCAN. Beside an H, those must also match the metals that hold the electrons in our DFT code. If that leaves no O or no metal, the most changed one is added, which is that within 4 Å whose 1s level the defect moves most, up or down. In, Ga and Zn count as bonded to O within 2.65, 2.35 and 2.5 Å, and to H within 2.45, 2.2 and 2.25, and H to O within 1.3.", "film's_making": "The film is modelled by 8 cubic, periodic and stoichiometric cells of 168 atoms, with no surface and no hydrogen of their own. A learned potential cooled each from a melt, at 10 K/ps from 1,900 to 700 K, at no pressure. r²SCAN relaxed the cells to zero pressure, though a cube keeps a shear stress of about 1 GPa, and aged them: it put a vacancy (neutral, and +2) or a proton at each O, or a hydride beside each metal atom, relaxed, undid that and relaxed again, and kept any form that was over 0.04 eV lower with no O–O or metal–metal bond. A wider search can still find lower ones. A sputtered or ALD film isn't made so, and its structure may differ.", "known_errors": "An initial-state shift can have the wrong sign beside a defect: in our first 450 or so defects, r²SCAN's hole added 0.4 to 1.0 eV at a hydroxyl, and took 0.3 to 1.0 eV from a metal with trapped electrons, 0.2 ± 0.1 from a hydride's metal and 0.1 ± 0.2 from an O beside a vacancy. Beside a charged defect that was alone, with no free carriers, the shifts would be roughly 0.2 eV higher for each positive charge and lower for each negative one, which can be 100% of them, and that isn't added. The few drawn atoms leave the zero of the shifts with a hole unsure by about 0.04 eV, or 8% of a shift of 0.5 eV. In five defects' cells, a cutoff of 600 eV or four k-points moved r²SCAN's shifts by at most 0.01 eV, or 2% of their mean size. Between gases, such shifts were within about 5% of those of PySCF with all electrons, though each metal had only two or three gases. No larger cell was tried, and no second code has repeated a film.", "lab_check": "Against hydroxyls' measured O 1s shifts in eight crystalline hydroxides and oxyhydroxides, r²SCAN's were 14% (0.16 eV) off on average, mostly too small, which passes our bar of 25%. LAK's and HSE06's were 12% off. In amorphous InGaZnO₄, ZnGa₂O₄ and ZnAl₂O₄, seven separations of O 1s from a metal's line, less the same in that metal's own oxide, were 92% (0.23 eV) off in r²SCAN, which misses that bar, though the sources themselves scatter by 0.1 to 0.3 eV. The shifts of metal–metal bonds in GaSe and InSe had the right sign and were 33% too small, but are too few for a test. No shift at a vacancy or a hydride was checked.", "series": "XPS shifts: added H atoms in amorphous In–Ga–Zn oxide (In:Ga:Zn = 2:2:1)", "cell": {"name": "cell 8, site 84", "atoms_with_no_defect": "In28 Ga28 Zn14 O98", "side_Å": 12.98, "film's_density_g/cm³": 5.88}, "charge": "−1", "hydrogen_is": "a hydroxyl", "atoms_within_4_Å_of_the_defect_or_described_below,_by_their_numbers_in_this_cell,_xyz_in_Å": "H 168: 0.00 0.00 0.00; O 84: -0.77 -0.61 -0.07; O 89: 1.49 0.85 0.62; Zn 60: 1.01 2.18 -0.71; In 16: -1.78 -0.58 1.84; In 13: 0.73 -2.50 0.41; O 106: 1.28 -1.87 -1.54; Zn 67: 0.91 1.31 2.44; Ga 38: 1.20 -0.46 -2.72; In 24: -1.69 -1.71 -1.82; O 133: -0.34 -2.15 2.19; O 91: -1.05 1.23 2.70; O 147: 1.83 1.29 -2.37; O 149: -2.97 1.25 0.78; O 135: 2.57 -1.68 1.26; O 134: -0.63 -0.54 -3.22; O 165: -0.59 2.52 -2.23; O 70: -0.25 3.39 0.36; In 26: 3.47 0.10 0.42; O 117: -1.11 -3.30 -0.68; Zn 59: -1.81 2.77 1.35; Ga 51: -3.81 0.70 -0.70; O 81: -3.61 -1.06 -1.24; Ga 50: 5.42 -0.18 2.26", "about_this_form": ["Its H is bonded as at charge +1, and metals nearby trap the two further electrons. Except in Ga-rich films with no In, such forms nearly always lie over their site's form at +1 in HSE06, even with the Fermi level at the conduction edge.", "The film doesn't go back once this defect is undone, so its changes include a lasting rearrangement."], "atoms": [{"line": "O 1s of atom 84", "is": "a hydroxyl's O", "neighbours_(and_how_many_O_each_metal_has)": "In at 2.17 Å (6 O), In at 2.26 Å (5 O), In at 2.46 Å (6 O); H at 0.988 Å", "from_the_defect_Å": 0.99, "in_the_perfect_film": "In at 2.12 Å (5 O), Zn at 2.13 Å (5 O), In at 2.19 Å (6 O), In at 2.25 Å (5 O)", "moved_from_there_Å": 0.32, "initial-state_shift_in_r²SCAN_eV": 0.36, "of_which_the_change_from_the_perfect_film_eV": 1.0, "shift_with_the_hole_eV": {"r²SCAN": 0.81, "LAK": 0.94, "HSE06": 0.8}}, {"line": "In 3d of atom 26", "is": "a metal with a share of the trapped electrons", "neighbours": "O at 2.13, 2.15, 2.16 and 2.44 Å; nearest metal Ga at 2.69 Å", "from_the_defect_Å": 3.5, "in_the_perfect_film": "O at 2.04, 2.16, 2.20, 2.20, 2.27 and 2.50 Å; nearest metal In at 3.15 Å", "moved_from_there_Å": 0.99, "s_electrons_gained_in_r²SCAN": 0.13, "initial-state_shift_in_r²SCAN_eV": 0.04, "of_which_the_change_from_the_perfect_film_eV": -0.08, "shift_with_the_hole_eV": {"r²SCAN": -0.39, "LAK": -0.44, "HSE06": -0.45}}, {"line": "Ga 2p of atom 50", "is": "a metal with a share of the trapped electrons", "neighbours": "O at 1.85, 1.87 and 1.91 Å; nearest metal In at 2.69 Å", "from_the_defect_Å": 5.87, "in_the_perfect_film": "O at 1.80, 1.83, 1.88 and 1.89 Å; nearest metal Ga at 2.69 Å", "moved_from_there_Å": 0.29, "s_electrons_gained_in_r²SCAN": 0.08, "initial-state_shift_in_r²SCAN_eV": -0.24, "of_which_the_change_from_the_perfect_film_eV": -0.19, "shift_with_the_hole_eV": {"r²SCAN": -0.79, "LAK": -0.86, "HSE06": -0.83}}], "other_atoms_within_4_Å": {"columns": "the atom (and its neighbours), its distance from the defect in Å, its initial-state shift in r²SCAN, and the change in that from the perfect film, in eV", "rows": ["O 89 (InZn2) 1.82 -0.48 0.25", "Zn 60 (5 O) 2.51 -0.10 -0.11", "In 16 (6 O) 2.63 0.00 -0.04", "In 13 (6 O, was 5 O) 2.64 -0.53 -0.12", "O 106 (In2Ga) 2.74 -0.29 -0.01", "Zn 67 (4 O) 2.92 -0.20 0.17", "Ga 38 (4 O) 3.01 0.34 0.12", "In 24 (5 O) 3.01 0.07 0.25", "O 133 (In3) 3.09 -0.52 -0.30", "O 91 (In2Zn2) 3.15 -0.11 0.07", "O 147 (InGa2Zn, was In2Ga2) 3.26 0.69 0.29", "O 149 (In2GaZn, was InGaZn2) 3.31 -0.28 -0.17", "O 135 (In2Ga, was InGa2) 3.32 -0.65 -0.99", "O 134 (In2Ga) 3.32 0.44 0.08", "O 165 (InGa2Zn) 3.41 0.36 -0.20", "O 70 (InGaZn2) 3.42 -0.05 0.20", "O 117 (In2Ga) 3.55 -0.38 -0.12", "Zn 59 (5 O) 3.58 -0.37 0.04", "Ga 51 (4 O) 3.94 0.00 -0.10", "O 81 (In3Ga) 3.96 0.10 -0.05"]}, "initial-state_shifts_in_r²SCAN_of_the_cell's_97_O_other_than_a_hydroxyl's": {"mean_change_from_the_perfect_film_of_the_12_within_4_Å_eV": -0.08, "greatest_eV": {"here": 0.88, "at_the_same_sites_in_the_perfect_film": 0.91}, "number_over_+0.8_eV": {"here": 2, "at_the_same_sites_in_the_perfect_film": 1}}, "rough_addition_to_the_shifts_beside_the_defect_if_it_were_alone,_with_no_background_or_free_carriers,_as_a_point_charge_in_the_film's_calculated_static_permittivity_eV": -0.21, "mean_seconds_for_one_hole_on_16_vCPUs,_with_the_last_two_starting_from_r²SCAN's_orbitals": {"the start in PBEsol": 271, "r²SCAN": 410, "LAK": 497, "HSE06": 2618}, "run_times": ["r²SCAN ground state, with core levels and field gradients, in VASP, 2 runs (168 to 169 atoms): 631 to 729 s each on 16 vCPUs (AMD EPYC, Intel Xeon).", "single points with a core hole in r²SCAN, then LAK, then HSE06, in VASP, 3 runs (169 atoms): 3,473 to 4,001 s each on 16 vCPUs (AMD EPYC, Intel Xeon).", "LAK ground state, with core levels and field gradients, in VASP (169 atoms): 1,066 s on 16 vCPUs (AMD EPYC).", "HSE06 ground state, with core levels and field gradients, in VASP (169 atoms): 3,486 s on 16 vCPUs (AMD EPYC)."]}